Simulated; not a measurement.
{"formula": "ScNiCu", "space_group": "Cmcm", "property": "electric field gradients and quadrupole couplings", "method": {"name": "r²SCAN", "program": "our DFT code", "known_error": "In our tests on 74 crystals, 83 quadrupole couplings of various elements lay typically 10% from the measured ones, and within 25% four times in five, though small ones can be far off."}, "notes": ["The gradients are for atoms at rest. Vzz is the tensor's principal value of largest size. A coupling is the size of eQVzz/h, for the isotope's tabulated quadrupole moment Q (Stone, IAEA, INDC(NDS)-0833, 2021).", "The gradient at Ni is less sure than the known error says. In our repeats of gradients over 0.3 × 10²¹ V/m² that passed our other checks, our DFT code's and VASP's sizes differed by over a quarter at 17 of 48 sites of Ni and 12 of 44 of Ir, against 4% of all others."], "caution": "Some of these results are doubtful; see the notes after them.", "values": {"sites": {"Sc": {"Vzz_1e21_V_per_m2": 2.01, "asymmetry": 0.5, "isotope": "45Sc", "quadrupole_coupling_size_MHz": 10.7, "highest_NQR_line_MHz": 2.23}, "Ni": {"Vzz_1e21_V_per_m2": 3.79, "asymmetry": 0.19, "isotope": "61Ni", "quadrupole_coupling_size_MHz": 14.9, "highest_NQR_line_MHz": 7.47}, "Cu": {"Vzz_1e21_V_per_m2": 5.36, "asymmetry": 0.23, "Vzz_axis": "at 82° to its shortest bond (to Ni)", "isotope": "63Cu", "quadrupole_coupling_size_MHz": 28.5, "highest_NQR_line_MHz": 14.4}}}, "structure": {"cell": {"a": 3.939, "b": 8.754, "c": 5.051}, "sites": [["Sc", "4c", 0, 0.2937, 0.25], ["Ni", "4c", 0, 0.5885, 0.25], ["Cu", "4a", 0, 0, 0]], "relaxed_in": "r²SCAN", "starting_structure": "a calculated one from the Alexandria database"}, "ground_state": {"method": "r²SCAN", "program": "our DFT code", "energy_above_hull_meV_per_atom": 14, "magnetic_order": "none"}, "notes_on_the_results": {"notes": ["By Löwdin's projections, Cu's d orbitals hold 9.73 electrons, and dxy + dx²−y² − (dxz + dyz)/2 − dz² is −0.02, with z along the axis of Vzz. These counts move charge from anions to cations, so they compare only between sites with like neighbours, and to about 0.03 electron. A positive imbalance makes Vzz more positive, but uneven p orbitals, which aren't counted, often outweigh it.", "At Sc and Ni, a coarser mesh of k-points may change the gradient by up to a quarter, or by 0.04 × 10²¹ V/m² where it is small."]}, "run_times": {"this_property": ["Our DFT code, r²SCAN single point with electric field gradients, 2 runs (6 atoms): 10 s (2,376 k-points) and 20 s (4,992 k-points) on 16 vCPUs (AMD EPYC).", "Our DFT code, r²SCAN single point (6 atoms, 1,120 k-points): 27 s on 4 vCPUs (AMD EPYC).", "Together these used 9.8 vCPU-minutes."]}}